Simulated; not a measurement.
{"formula": "BaAuIn4", "space_group": "Cmcm", "property": "Mössbauer parameters", "of": {"nucleus": "197Au"}, "method": {"name": "r²SCAN", "program": "dft", "known_error": "Those of linear gold(I) were 11 to 38% too small, and those of square-planar gold(III) up to 1.9 mm/s off, most of all where the measured one is near zero."}, "notes": ["Spin–orbit coupling is left out, which can move the gradients at and beside Au and In. In our tests it moved some heavy elements' by next to nothing, and Bi's in Bi₂Se₃ by over half.", "Where the asymmetry is near 1, the signs and Vzz's axis say little.", "The line was fitted to shifts from −1.47 to +2.45 mm/s, so one outside that range may be further off."], "structure": {"cell": {"a": 4.766, "b": 17.709, "c": 7.655}, "sites": [["Ba", "4c", 0, 0.3774, 0.25], ["Au", "4c", 0, 0.7241, 0.25], ["In", "4a", 0, 0, 0], ["In", "4c", 0, 0.5676, 0.25], ["In", "8f", 0, 0.1821, 0.0525]], "relaxed_in": "r²SCAN", "starting_structure": "a calculated one from the Alexandria database"}, "values": {"sites": {"Au": {"isomer_shift_mm_per_s": null, "quadrupole_splitting_mm_per_s": -0.22, "Vzz_1e21_V_per_m2": -1.86, "asymmetry": 0.84, "Vzz_axis": "along a"}}}, "ground_state": {"method": "r²SCAN", "program": "dft", "energy_above_hull_meV_per_atom": 45, "magnetic_order": "none"}, "notes_on_the_results": {"notes": ["The parameters are for atoms at rest. Velocities are for the γ ray of 77.3 keV. The splitting has the sign of eQVzz, for the ground level's tabulated quadrupole moment Q of +547 mb (Stone, IAEA, INDC(NDS)-0833, 2021).", "At Au the isomer shift comes out as +3.32 mm/s.", "At Au, a coarser mesh of k-points changes the quadrupole splitting by 0.03 mm/s.", "By Löwdin's projections in the DFT code, Au's d orbitals hold 9.60 electrons, and dxy + dx²−y² − (dxz + dyz)/2 − dz² is +0.01, with z along the axis of Vzz. These counts move charge from anions to cations, so they compare only between sites with like neighbours, and to about 0.03 electron. A positive imbalance makes Vzz more positive, but uneven p orbitals, which aren't counted, often outweigh it.", "The isomer shift is against a source in Pt, from the density at the nucleus by a straight line that is fitted to the measured shifts of 12 sites. It misses those by nearly a fifth of their range, so the shift isn't given as a value."]}, "run_times": {"this_property": ["r²SCAN single point with electric field gradients (12 atoms, 648 k-points): 87 s on 4 vCPUs (Intel Xeon).", "r²SCAN single point with electric field gradients on a coarser k-mesh as a check (12 atoms, 360 k-points): 34 s on 4 vCPUs (Intel Xeon).", "r²SCAN single point (12 atoms, 320 k-points): 19 s on 16 vCPUs (AMD EPYC).", "Together these used 13 vCPU-minutes."]}}